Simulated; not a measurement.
{"formula": "Y3Fe5O12", "space_group": "Ia-3d", "property": "sound speeds, the Debye temperature, and rough estimates of the thermal conductivity", "method": {"name": "Christoffel's equation for sound, starting from the crystal as relaxed in PBE+D3", "program": "dft", "run_in": "PBE+D3", "by_quantity": ["Debye temperature, longitudinal speed of sound, transverse speed of sound: PBE+D3, from the elastic constants"], "in_general": "The elastic constants, from strained cells in the ground state's own method, give the speeds and the Debye temperature. Cahill's model gives the conductivity of a glass, and Slack's formula a rough one for the crystal, with no scattering calculated and the anharmonicity guessed from Poisson's ratio. In our test on 51 measured crystals, with r²SCAN's elastic constants, Slack's was typically off by a factor of 2.6, either way. The ground state's own program gives the stresses. Our own scripts fit the elastic constants to them, and apply the published formulas."}, "structure": {"cell": {"a": 12.343}, "sites": [["Y", "24c", 0.125, 0, 0.25], ["Fe", "16a", 0, 0, 0], ["Fe", "24d", 0.375, 0, 0.25], ["O", "96h", 0.0274, 0.0569, 0.6503]], "relaxed_in": "PBE+D3", "starting_structure": "a measured one from the Crystallography Open Database"}, "values": {"longitudinal_sound_speed_of_a_polycrystal_in_km/s": 6.8, "shear_sound_speed_of_a_polycrystal_in_km/s": 3.58, "Debye_mean_of_the_sound_speeds_in_km/s": 4.01, "highest_sound_speed_in_any_direction_in_km/s": 6.81, "lowest_sound_speed_in_any_direction_in_km/s": 3.58, "acoustic_impedance_of_a_polycrystal_in_MRayl": 35.5, "Debye_temperature_from_the_elastic_constants_in_K": 525, "least_lattice_thermal_conductivity_at_300_K_by_Cahill's_model_in_W/(m_K)": 1.22, "lattice_thermal_conductivity_at_300_K_by_Slack's_formula_in_W/(m_K)": 2.0}, "notes_on_the_results": {"notes": ["Sound, from the elastic constants by the DFT code's PBE+D3: in a polycrystal 6.80 km/s lengthwise and 3.58 in shear, from a bulk modulus of 152 GPa, a shear modulus of 67.0 GPa and a density of 5.21 g/cm³. Its acoustic impedance is 35.5 MRayl.", "The three waves' speeds in km/s are 6.81, 3.58 and 3.58 along a. Over all directions they range from 3.58 to 6.81.", "Debye temperature: 525 K, from a mean speed of 4.01 km/s, which is over the single crystal's directions and weights the slowest waves most.", "Cahill's model gives 1.22 W/(m K) at 300 K for the conductivity that its lattice would have as a glass, which is roughly the least that it could have.", "Slack's formula gives 2 W/(m K) at 300 K, for 80 atoms in the primitive cell and a Grüneisen parameter of 1.82, which is only guessed from Poisson's ratio, 0.31. No scattering of phonons was calculated."]}, "run_times": {"this_calculation": ["PBE+D3 relaxation in a fixed cell for the elastic constants, 3 runs (80 atoms, 4×4×4 k-mesh, spin-polarised): from 3.1 min (3 steps) to 14 min (5 steps) on 16 vCPUs (AMD EPYC), summing to 27 min."]}}